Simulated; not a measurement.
{"formula": "Sb2CNS3F11", "space_group": "P-1", "property": "orbital make-up of the electronic states", "method": {"name": "r²SCAN+rVV10, with Löwdin's projections of the states", "program": "our DFT code", "known_error": "In our tests on 61 crystals, our DFT code and VASP agreed within 0.05 eV on a centre and 1 point on a share nine times in ten, but another choice of orbitals often changes a share by 10 to 60% of itself, and typically moves a centre by 0.1 eV, or by 0.3 for an early metal's d and 0.7 for a metal's p."}, "notes": ["Our DFT code projects the states on free atoms' orbitals, made orthogonal by Löwdin's method, and our own script averages over energy, so counts and shares are approximate.", "A shell's centre is the mean energy of the middle 80% of its filled states, over all its element's atoms, and its marks are the means around their 10% and 90% points. Its count includes its share of the bonds, so a formally empty shell has one too.", "Energies are from the valence-band top, and states are counted down to −12 eV, or −17 for Sb 5s. A shell may have gaps between its marks, so its centre is a mean and needn't be a level. Weight in a distant band can pull a mark far out, and the centre too.", "The shares of the highest filled and the lowest empty state are means over any states that are degenerate with them. Those within 0.3 eV can differ, since a flatter band nearby can outweigh that state.", "The rest of the states lies in shells that aren't named, such as most elements' outer s, or in no orbital, as between the atoms.", "These states are calculated without spin–orbit coupling, which would split Sb 5p.", "The remaining notes are on the crystal's structure and ground state.", "r²SCAN+rVV10 can choose the wrong magnetic order, or give one to a crystal that really has none."], "caution": "Some of these results are doubtful; see the notes after them.", "values": {"filled_shells": {"Sb 5s": {"electrons_per_atom": 0.6, "centre_eV": -10.28, "lower_mark_eV": -10.8, "upper_mark_eV": -9.2}, "Sb 5p": {"electrons_per_atom": 0.8, "centre_eV": -6.95, "lower_mark_eV": -8.2, "upper_mark_eV": -5.3}, "C 2p": {"electrons_per_atom": 2.1, "centre_eV": -6.65, "lower_mark_eV": -11.3, "upper_mark_eV": -2.5}, "N 2p": {"electrons_per_atom": 3.2, "centre_eV": -4.88, "lower_mark_eV": -8.6, "upper_mark_eV": -2.7}, "S 3p": {"electrons_per_atom": 3.5, "centre_eV": -4.4, "lower_mark_eV": -8.3, "upper_mark_eV": -1.4}, "F 2p": {"electrons_per_atom": 5.6, "centre_eV": -4.95, "lower_mark_eV": -7.4, "upper_mark_eV": -3.8}}, "shares_within_0.3_eV_of_the_valence_band_top_percent": {"S 3p": 87, "N 2p": 6, "C 2p": 5, "F 2p": 1, "the rest": 1}, "shares_within_0.3_eV_of_the_conduction_band_bottom_percent": {"S 3p": 88, "C 2p": 5, "N 2p": 5, "F 2p": 1, "the rest": 1}, "shares_of_the_highest_filled_state_percent": {"S 3p": 83, "N 2p": 12, "C 2p": 3, "F 2p": 1, "the rest": 1}, "shares_of_the_lowest_empty_state_percent": {"S 3p": 90, "C 2p": 7, "F 2p": 1, "Sb 5s": 1, "the rest": 1}, "other_spins_edge_below_the_valence_band_top_eV": 1.68, "other_spins_edge_above_the_conduction_band_bottom_eV": 0.97, "top_and_bottom_have_opposite_spins": true}, "structure": {"cell": {"a": 8.389, "b": 8.488, "c": 9.981, "alpha": 99.13, "beta": 102.88, "gamma": 118.53}, "sites": [["Sb", "2i", 0.0498, 0.1892, 0.2344], ["Sb", "2i", 0.2495, 0.8591, 0.2645], ["C", "2i", 0.4619, 0.4894, 0.9242], ["N", "2i", 0.4273, 0.3486, 0.8248], ["S", "2i", 0.3373, 0.5652, 0.6664], ["S", "2i", 0.3502, 0.3237, 0.6577], ["S", "2i", 0.4195, 0.6633, 0.8847], ["F", "2i", 0.0137, 0.2774, 0.7576], ["F", "2i", 0.0331, 0.945, 0.6378], ["F", "2i", 0.0737, 0.6806, 0.7384], ["F", "2i", 0.1582, 0.0123, 0.9216], ["F", "2i", 0.1686, 0.3156, 0.1144], ["F", "2i", 0.1946, 0.0555, 0.2074], ["F", "2i", 0.1868, 0.7458, 0.0681], ["F", "2i", 0.2779, 0.3681, 0.3944], ["F", "2i", 0.3111, 1.0001, 0.4533], ["F", "2i", 0.2985, 0.6845, 0.3257], ["F", "2i", 0.5021, 0.0247, 0.2699]], "relaxed_in": "r²SCAN+rVV10", "starting_structure": "a measured one from the Crystallography Open Database"}, "ground_state": {"method": "r²SCAN+rVV10", "program": "our DFT code", "energy_above_hull_meV_per_atom": 83, "magnetic_order": "ferromagnetic", "kind_of_order_is_decided_in_this_method": false}, "notes_on_the_results": {"notes": ["What a shell has below the lowest energy that is counted, as in the 2s bands of N, O and F, is left out, so its count can be short. That limit may run through a band here, so the marks and centres of C 2p may depend on it.", "The remaining notes are on the crystal's structure and ground state.", "Its volume ends 6% smaller than in the measured structure from which it began. The calculation leaves out thermal and zero-point expansion.", "The magnetic order is undecided, since the lowest states are too close to rank with confidence.", "The gap depends on the order: in r²SCAN+rVV10 and on the same k-points, another state, with opposed spins and no net moment, has a gap that is 0.05 eV wider.", "Where a spin is spread over several atoms, as here, the gap in r²SCAN+rVV10 was typically about half of HSE06's in our tests."]}, "run_times": {"this_property": ["Our DFT code, r²SCAN+rVV10 single point with density of states (36 atoms, 80 k-points, 384-point k-mesh for the density of states, spin-polarised): 28 min on 16 vCPUs (Intel Xeon)."]}}